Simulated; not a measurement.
{"formula": "CsPuI6", "space_group": "P-1", "property": "Bader charges", "method": {"name": "r²SCAN+U (U = 1 eV on Pu), with Bader's analysis of the density", "program": "our DFT code", "known_error": "In our tests on over 100 crystals, our DFT code's and VASP's mean charges of an element differed by 0.01 e in the median, and by about 0.3 e at most, in perchlorates, where our DFT code's match a calculation with all the electrons."}, "notes": ["Sites are numbered by element in the order of the structure's list, and are given only where an element's atoms differ by 0.05 e or more.", "A Bader charge is not an oxidation state: in a salt it's usually smaller, and in an alloy it also counts how the atoms share the space.", "Our own script averages the atoms' charges, and gives any maximum of the density on a bond between two like atoms of a non-metal or metalloid to those atoms.", "The values leave out spin–orbit coupling.", "The remaining notes are on the crystal's structure and ground state.", "An order of f orbitals can distort a crystal far more here than it really does.", "r²SCAN+U can choose the wrong magnetic order, or give one to a crystal that really has none."], "caution": "The crystal's structure or ground state is in some doubt; see the notes after the results.", "structure": {"cell": {"a": 7.009, "b": 7.446, "c": 7.829, "alpha": 100.39, "beta": 96.12, "gamma": 99.78}, "sites": [["Cs", "1a", 0, 0, 0], ["Pu", "1h", 0.5, 0.5, 0.5], ["I", "2i", 0.1843, 0.2492, 0.6239], ["I", "2i", 0.2168, 0.5587, 0.2068], ["I", "2i", 0.4335, 0.8244, 0.7562]], "relaxed_in": "r²SCAN+U (U = 1 eV on Pu)", "starting_structure": "a calculated one from the Alexandria database"}, "values": {"mean_charges_e": {"Cs": 0.86, "Pu": 1.84, "I": -0.45}, "charges_of_unlike_sites_e": {"I1": -0.41, "I2": -0.42, "I3": -0.52}, "mean_basin_volumes_Å3": {"Cs": 43.0, "Pu": 21.1, "I": 54.0}}, "ground_state": {"method": "r²SCAN+U", "program": "our DFT code", "energy_above_hull_meV_per_atom": 142, "magnetic_order": "antiferromagnetic"}, "notes_on_the_results": {"notes": ["The remaining notes are on the crystal's structure and ground state.", "The crystal's relaxation began in space group R-3m with 8 atoms in the primitive cell, and didn't keep that symmetry.", "The ground state's moments on plutonium are the spins alone, without the orbital moments that spin–orbit coupling brings. The real moments on plutonium, and their order, may be quite different, or they may vanish."]}, "run_times": {"this_property": ["Our DFT code, r²SCAN+U single point with Bader charges (16 atoms, 144 k-points, spin-polarised): 6.0 min on 16 vCPUs (Intel Xeon)."]}}